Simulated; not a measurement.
{"formula": "Ag2SnCl6", "space_group": "R-3", "property": "refractive index and optical absorption", "method": {"name": "r²SCAN+rVV10 by independent particles, moved to HSE06's gap, without excitons, local fields, phonons or spin–orbit coupling", "program": "dft", "known_error": "In our tests on 54 crystals with direct gaps over 1.2 eV, it missed the refractive index measured below the gap by 3% on average, while Abbe numbers were about a quarter too high, and absorption near the edge was often only half the measured."}, "notes": ["Local fields would lower the index and the absorption most for light polarised perpendicular to its layers. In our tests on four layered semiconductors, that index less the one within the layers was 0.2 to 0.6 too high, so a large birefringence may be half the real one, and a small one many times too small or of the wrong sign.", "The onsets share the error of HSE06's gap. In our tests on 80 compounds of Cu or Ag, HSE06 missed the measured gap by 0.35 eV on average, and was usually too narrow.", "The remaining notes are on the crystal's structure and ground state.", "r²SCAN+rVV10 puts Cu's and Ag's filled d levels too high, so such a compound's gap is typically 1 to 2 eV too narrow, and can close."], "caution": "The crystal's structure or ground state is in some doubt; see the notes after the results.", "values": {"refractive_index_at_long_wavelengths": 1.93, "electronic_permittivity": 3.71, "refractive_index_at_589_nm": 1.97, "refractive_index_at_589_nm_by_polarisation": {"across c": 1.99, "along c": 1.93}, "birefringence_at_long_wavelengths": 0.053, "birefringence_at_589_nm": 0.06, "abbe_number": 26, "onset_of_direct_absorption_at_1_per_μm_eV": 3.46, "onset_above_band_gap_eV": 0.23, "onset_of_direct_absorption_at_10_per_μm_eV": 4.64, "direct_absorption_at_589_nm_per_μm": 0, "efficiency_of_an_ideal_solar_cell_0.5_μm_thick_by_direct_absorption_percent": 1.4}, "structure": {"cell": {"a": 6.639, "c": 16.942}, "sites": [["Ag", "6c", 0, 0, 0.3036], ["Sn", "3a", 0, 0, 0], ["Cl", "18f", 0.0326, 0.3176, 0.0835]], "relaxed_in": "r²SCAN+rVV10", "starting_structure": "a calculated one, made by putting other elements into a structure from the Materials Project or the Crystallography Open Database and relaxing it with the learned potential PET-OMat"}, "ground_state": {"method": "r²SCAN+rVV10", "program": "dft", "energy_above_hull_meV_per_atom": 0, "magnetic_order": "none"}, "notes_on_the_results": {"notes": ["Every transition is moved up by 1.02 eV, which makes the least direct gap 3.30 eV, as in HSE06. The band gap in HSE06 is 3.23 eV, and without phonons nothing is absorbed between the two.", "The transition across r²SCAN+rVV10's least direct gap, at Γ, is forbidden or nearly so: its Kane energy 2|p|²/m is under 0.01 eV. The first transition at that point whose mean Kane energy is 1 eV or more lies 0.94 eV higher.", "Some polarisation reaches 1 per μm at 3.45 eV, and at 3.60 eV all of them do, a spread of 0.15 eV. By axis, it is first reached at 3.45 eV across c and 3.60 eV along c.", "Up to 10 eV, the mean ε₂, smoothed by 0.1 eV, has 5 peaks, of which the lowest in energy and the most prominent are 0.88 at 3.8 eV, 1.8 at 6.4 eV, 6.0 at 8.1 eV and 7.1 at 9.8 eV.", "The remaining notes are on the crystal's structure and ground state.", "The crystal's relaxation moved far from the starting structure."]}, "run_times": {"this_property": ["HSE06 single point with band energies (9 atoms, 50 k-points, bands at 4 k-points): 13 s on 16 vCPUs (AMD EPYC).", "r²SCAN+rVV10 single point with independent-particle optics (9 atoms, 98 k-points, 88 bands, k·p interpolation between the k-points): 40 s on 4 vCPUs (Intel Xeon).", "r²SCAN+rVV10 single point with independent-particle optics (9 atoms, 98 k-points, 1 k-point for the optics, 16 empty bands): 24 s on 4 vCPUs (Intel Xeon).", "Together these used 7.7 vCPU-minutes."]}}